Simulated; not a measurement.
{"film": "amorphous In–Ga–Zn oxide (In:Ga:Zn = 3:1:2)", "defect": "one added H", "method": "Plane-wave PAW DFT in VASP 6.6.1, with the potentials In_d, Ga_d_GW, Zn, O and H, at 450 eV, in a periodic amorphous cell of about 72 metal atoms, made self-consistent at the one k-point (¼, ¼, ¼). Each run begins with a rough one in PBEsol, which in a charged cell gives a BRMIX warning, as it starts from neutral atoms. Every run is a single point at a structure that r²SCAN relaxed in our DFT code, in a cell that a learned potential had quenched. A defect's structure is a minimum from a search about one site. It needn't be the lowest there, nor its charge the stable one. The cell has one defect for about 100 O, and a uniform background cancels any charge. Its O are matched to the perfect film's by the least movement, which also names any vacant site, and a distance from the defect is from the nearest of that site and its H. r²SCAN and LAK are meta-GGAs, and HSE06 is a screened hybrid. A shift is a core electron's binding energy, as XPS sees it, less its element's mean in the perfect cell. An initial-state shift has no hole, and is that of the depth of r²SCAN's 1s level, for the metals too. A shift with the hole comes from the cost in total energy of taking an electron from one atom's O 1s, In 3d, Ga 2p or Zn 2p shell and out of the cell, while the valence electrons relax, without spin, and the atoms and the other core electrons are held. That cost less the 1s level's depth is set against its mean over eight O, or two atoms of that metal, drawn at random from the perfect cell, and the difference is added to the initial-state shift. A defect's cell is aligned with the perfect one on the levels of the half of the atoms that lie furthest from the defect. The atoms described are any hydroxyl's O, the nearest metal to any H on metal and, where electrons are trapped, the nearby metal or pair of metals whose spheres gain most s electrons in r²SCAN. Beside an H, those must also match the metals that hold the electrons in our DFT code. If that leaves no O or no metal, the most changed one is added, which is that within 4 Å whose 1s level the defect moves most, up or down. In, Ga and Zn count as bonded to O within 2.65, 2.35 and 2.5 Å, and to H within 2.45, 2.2 and 2.25, and H to O within 1.3.", "film's_making": "The film is modelled by 7 cubic, periodic and stoichiometric cells of 168 atoms, with no surface and no hydrogen of their own. A learned potential cooled each from a melt, at 10 K/ps from 1,900 to 700 K, at no pressure. 1 more of this film's cells was dropped for beginning to crystallise. r²SCAN relaxed the cells to zero pressure, though a cube keeps a shear stress of about 1 GPa, and aged them: it put a vacancy (neutral, and +2) or a proton at each O, or a hydride beside each metal atom, relaxed, undid that and relaxed again, and kept any form that was over 0.04 eV lower with no O–O or metal–metal bond. A wider search can still find lower ones. A sputtered or ALD film isn't made so, and its structure may differ.", "known_errors": "An initial-state shift can have the wrong sign beside a defect: in our first 450 or so defects, r²SCAN's hole added 0.4 to 1.0 eV at a hydroxyl, and took 0.3 to 1.0 eV from a metal with trapped electrons, 0.2 ± 0.1 from a hydride's metal and 0.1 ± 0.2 from an O beside a vacancy. Beside a charged defect that was alone, with no free carriers, the shifts would be roughly 0.2 eV higher for each positive charge and lower for each negative one, which can be 100% of them, and that isn't added. The few drawn atoms leave the zero of the shifts with a hole unsure by about 0.04 eV, or 8% of a shift of 0.5 eV. In five defects' cells, a cutoff of 600 eV or four k-points moved r²SCAN's shifts by at most 0.01 eV, or 2% of their mean size. Between gases, such shifts were within about 5% of those of PySCF with all electrons, though each metal had only two or three gases. No larger cell was tried, and no second code has repeated a film.", "lab_check": "Against hydroxyls' measured O 1s shifts in eight crystalline hydroxides and oxyhydroxides, r²SCAN's were 14% (0.16 eV) off on average, mostly too small, which passes our bar of 25%. LAK's and HSE06's were 12% off. In amorphous InGaZnO₄, ZnGa₂O₄ and ZnAl₂O₄, seven separations of O 1s from a metal's line, less the same in that metal's own oxide, were 92% (0.23 eV) off in r²SCAN, which misses that bar, though the sources themselves scatter by 0.1 to 0.3 eV. The shifts of metal–metal bonds in GaSe and InSe had the right sign and were 33% too small, but are too few for a test. No shift at a vacancy or a hydride was checked.", "series": "XPS shifts: added H atoms in amorphous In–Ga–Zn oxide (In:Ga:Zn = 3:1:2)", "cell": {"name": "cell 5, site 165", "atoms_with_no_defect": "In36 Ga12 Zn24 O96", "side_Å": 13.01, "film's_density_g/cm³": 6.19}, "charge": "+1", "hydrogen_is": "a hydroxyl", "atoms_within_4_Å_of_the_defect_or_described_below,_by_their_numbers_in_this_cell,_xyz_in_Å": "H 168: 0.00 0.00 0.00; O 105: 0.52 0.84 -0.02; O 109: -1.27 -1.19 -0.21; In 20: -2.11 -0.11 1.35; Zn 64: 2.36 0.49 -0.74; Zn 60: -0.05 1.42 -2.10; Ga 37: 0.37 2.16 1.53; O 149: -0.79 1.02 2.46; O 124: -0.72 -0.45 -2.77; O 136: -0.33 -2.15 2.00; Ga 43: -0.60 -2.89 0.29; O 165: 2.52 -1.60 0.82; Ga 44: 1.46 -1.75 2.35; O 147: 0.51 -2.98 -1.39; O 101: 1.86 2.15 -1.84; O 121: 2.56 -0.90 -2.09; In 3: -2.52 -1.47 -1.82; O 114: -1.79 2.38 -1.89; O 107: -3.41 1.07 0.31; In 29: 0.90 -1.70 -3.07; O 150: -0.08 3.63 0.18; O 112: 1.67 -0.21 3.29; O 80: 2.21 2.77 1.42", "atoms": [{"line": "O 1s of atom 105", "is": "a hydroxyl's O", "neighbours_(and_how_many_O_each_metal_has)": "Zn at 2.01 Å (4 O), Ga at 2.04 Å (5 O), Zn at 2.23 Å (5 O); H at 0.987 Å", "from_the_defect_Å": 0.99, "in_the_perfect_film": "Ga at 1.90 Å (5 O), Zn at 1.99 Å (4 O), Zn at 2.08 Å (5 O), In at 2.48 Å (6 O)", "moved_from_there_Å": 0.4, "initial-state_shift_in_r²SCAN_eV": 0.76, "of_which_the_change_from_the_perfect_film_eV": 0.98, "shift_with_the_hole_eV": {"r²SCAN": 1.36, "LAK": 1.46, "HSE06": 1.35}}, {"line": "Ga 2p of atom 44", "is": "the most changed metal within 4 Å", "neighbours": "O at 1.81, 1.84, 1.86 and 1.87 Å; nearest metal Zn at 3.00 Å", "from_the_defect_Å": 3.27, "in_the_perfect_film": "O at 1.82, 1.86, 1.86 and 1.87 Å; nearest metal Zn at 3.04 Å", "moved_from_there_Å": 0.23, "initial-state_shift_in_r²SCAN_eV": -0.32, "of_which_the_change_from_the_perfect_film_eV": -0.4, "shift_with_the_hole_eV": {"r²SCAN": -0.27, "LAK": -0.3, "HSE06": -0.3}}], "other_atoms_within_4_Å": {"columns": "the atom (and its neighbours), its distance from the defect in Å, its initial-state shift in r²SCAN, and the change in that from the perfect film, in eV", "rows": ["O 109 (In2Ga) 1.75 -0.15 0.18", "In 20 (4 O, was 6 O) 2.50 0.06 0.36", "Zn 64 (4 O, was 5 O) 2.52 -0.07 0.06", "Zn 60 (5 O, was 4 O) 2.54 0.13 0.26", "Ga 37 (5 O) 2.67 0.49 0.30", "O 149 (InGaZn) 2.77 0.08 0.56", "O 124 (In2GaZn, was InGaZn) 2.90 -0.27 0.16", "O 136 (InGa2, was In2Ga2) 2.95 -0.08 -0.27", "Ga 43 (5 O) 2.97 -0.10 -0.02", "O 165 (InGaZn, was InGaZn2) 3.10 0.15 -0.28", "O 147 (In2GaZn) 3.33 0.21 -0.03", "O 101 (InZn3) 3.39 0.03 0.16", "O 121 (In2Zn) 3.42 0.10 0.06", "In 3 (5 O, was 4 O) 3.44 -0.31 -0.10", "O 114 (InGaZn) 3.53 -0.18 -0.03", "O 107 (In2Ga) 3.59 -0.35 -0.05", "In 29 (5 O) 3.62 0.16 -0.09", "O 150 (InGaZn2, was InZn2) 3.63 0.41 0.88", "O 112 (GaZn2, was Ga2Zn2) 3.69 -0.24 -0.85", "O 80 (InGaZn2) 3.82 0.15 0.12"]}, "initial-state_shifts_in_r²SCAN_of_the_cell's_95_O_other_than_a_hydroxyl's": {"mean_change_from_the_perfect_film_of_the_13_within_4_Å_eV": 0.05, "greatest_eV": {"here": 0.85, "at_the_same_sites_in_the_perfect_film": 0.76}, "number_over_+0.8_eV": {"here": 1, "at_the_same_sites_in_the_perfect_film": 0}}, "rough_addition_to_the_shifts_beside_the_defect_if_it_were_alone,_with_no_background_or_free_carriers,_as_a_point_charge_in_the_film's_calculated_static_permittivity_eV": 0.19, "mean_seconds_for_one_hole_on_16_vCPUs,_with_the_last_two_starting_from_r²SCAN's_orbitals": {"the start in PBEsol": 224, "r²SCAN": 366, "LAK": 505, "HSE06": 2299}, "run_times": ["r²SCAN ground state, with core levels and field gradients, in VASP, 2 runs (168 to 169 atoms): 627 to 677 s each on 16 vCPUs (AMD EPYC, Intel Xeon).", "single points with a core hole in r²SCAN, then LAK, then HSE06, in VASP, 2 runs (169 atoms): 2,412 to 4,380 s each on 16 vCPUs (AMD EPYC, Intel Xeon).", "LAK ground state, with core levels and field gradients, in VASP (169 atoms): 985 s on 16 vCPUs (AMD EPYC).", "HSE06 ground state, with core levels and field gradients, in VASP (169 atoms): 2,875 s on 16 vCPUs (Intel Xeon)."]}